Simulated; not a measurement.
{"formula": "Zr3Pd4As4", "space_group": "Pm", "property": "relaxed structure and formation energy", "method": {"name": "r²SCAN", "program": "dft", "known_error": "On compounds other than oxides and halides in our tests, it missed measured formation enthalpies by 0.06 eV per atom and volumes by 1.6% on average. Its competing phases and elements may have used one too. Put on one zero, their energies agreed within 0.13 meV per atom in nine of ten, but about one magnetic run in fifty ended in another state."}, "notes": ["A learned potential took the relaxation's first steps, and DFT finished it. No distortion of lower symmetry was looked for, except any that an order of spins or orbitals brings, so the crystal may be unstable against one.", "The hull is built from a list of measured and predicted phases of these elements, in the same method. Most of those were relaxed by a learned potential and then loosely by DFT, which in a few left the potential's cell as it was.", "In our tests the cohesive energies of 22 transition metals missed by 0.4 eV per atom on average, and a compound carries its elements' errors in proportion.", "The states at the Fermi level are averaged over about 0.1 eV.", "A label such as Zr1 counts that element's sites, in the structure's order.", "Our list of phases has no other structure of this formula, so none was compared."], "values": {"formation_energy_eV_per_atom": -0.934, "energy_above_hull_meV_per_atom": 0, "cohesive_energy_eV_per_atom": 5.02, "band_gap_eV": 0.0, "states_at_fermi_level_per_eV_per_atom": 0.11, "unenhanced_sommerfeld_coefficient_mJ_per_K2_per_mol_of_atoms": 0.26, "density_g_per_cm3": 8.27, "volume_Å3_per_atom": 18.24, "magnetic_order": "none", "dimensions_of_bonding": 3, "is_polar": true, "nearest_neighbours_Å": {"Pd–As": 2.47, "Zr–As": 2.65}, "neighbours": {"Zr1": "5 As (1 at 2.65, 2 at 2.72 and 2 at 2.86 Å), 6 Pd at 3.04 to 3.27 Å and 2 Zr at 3.44 and 3.51 Å", "Zr2": "5 As (3 at 2.79 and 2 at 2.87 Å), 6 Pd (1 at 2.94, 4 at 3.02 and 1 at 3.24 Å) and 4 Zr (1 at 3.44, 1 at 3.51 and 2 at 3.54 Å)", "Zr3": "5 As (2 at 2.76, 1 at 2.82 and 2 at 2.89 Å), 6 Pd at 2.92 to 3.19 Å and 2 Zr at 3.54 Å", "Pd1": "4 As (1 at 2.52, 2 at 2.56 and 1 at 2.73 Å), 2 Pd at 2.82 Å and 4 Zr (1 at 2.94, 2 at 2.96 and 1 at 3.27 Å) [PdAs₄ tetrahedron, angles 98 to 116°]", "Pd2": "4 As (1 at 2.47, 2 at 2.53 and 1 at 2.68 Å), 2 Pd at 2.92 Å and 4 Zr (1 at 3.04, 2 at 3.06 and 1 at 3.24 Å) [PdAs₄ tetrahedron, angles 92 to 120°]", "Pd3 and Pd4": "4 As at 2.52 to 2.70 Å, 2 Pd at 2.82 to 2.92 Å and 5 Zr at 2.92 to 3.19 Å [PdAs₄ tetrahedron, angles 93 to 119°]", "As1": "4 Pd (3 at 2.52 and 1 at 2.68 Å) and 3 Zr (2 at 2.76 and 1 at 2.79 Å)", "As2": "4 Pd (1 at 2.47, 2 at 2.58 and 1 at 2.73 Å) and 3 Zr (1 at 2.65 and 2 at 2.89 Å)", "As3": "4 Pd (3 at 2.56 and 1 at 2.70 Å) and 4 Zr (2 at 2.72 and 2 at 2.87 Å)", "As4": "4 Pd (3 at 2.53 and 1 at 2.70 Å) and 5 Zr (2 at 2.79, 1 at 2.82 and 2 at 2.86 Å)"}, "lowest_mixture_of_other_formulas": [{"formula": "Zr5Pd9As7", "space_group": "Amm2", "share_of_atoms": 0.835, "formation_energy_eV_per_atom": -0.862, "structure_is_by_analogy": true}, {"formula": "ZrAs", "space_group": "P6_3/mmc", "share_of_atoms": 0.148, "formation_energy_eV_per_atom": -1.332, "structure_is_from": "the Materials Project"}, {"formula": "PdAs2", "space_group": "Pa-3", "share_of_atoms": 0.017, "formation_energy_eV_per_atom": -0.345, "structure_is_from": "the Materials Project"}], "energy_above_that_mixture_meV_per_atom": -12}, "structure": {"cell": {"a": 6.638, "b": 3.928, "c": 7.696, "beta": 90.27}, "sites": [["Zr", "1a", 0, 0, 0], ["Zr", "1a", 0.4949, 0, 0.1341], ["Zr", "1b", 0.5707, 0.5, 0.5114], ["Pd", "1a", 0.4042, 0, 0.7596], ["Pd", "1a", 0.8901, 0, 0.3832], ["Pd", "1b", 0.184, 0.5, 0.2629], ["Pd", "1b", 0.6744, 0.5, 0.8807], ["As", "1a", 0.2868, 0, 0.4479], ["As", "1a", 0.8089, 0, 0.6967], ["As", "1b", 0.2737, 0.5, 0.9394], ["As", "1b", 0.784, 0.5, 0.1957]], "relaxed_in": "r²SCAN", "before_relaxation": {"source": "a calculated one from the Open Quantum Materials Database", "space_group": "Pm", "cell": {"a": 6.646, "b": 3.967, "c": 7.714, "beta": 90.36}, "sites": [["Zr", "1a", 0, 0, 0], ["Zr", "1a", 0.4945, 0, 0.132], ["Zr", "1b", 0.5693, 0.5, 0.5079], ["Pd", "1a", 0.4015, 0, 0.7574], ["Pd", "1a", 0.8886, 0, 0.382], ["Pd", "1b", 0.1834, 0.5, 0.2617], ["Pd", "1b", 0.6747, 0.5, 0.8782], ["As", "1a", 0.2834, 0, 0.4465], ["As", "1a", 0.8091, 0, 0.6959], ["As", "1b", 0.2728, 0.5, 0.9362], ["As", "1b", 0.784, 0.5, 0.1935]]}}, "notes_on_the_results": {"notes": ["Through its 5 As, Zr1 shares edges with 4 Zr and 6 Pd, and corners with 8 Zr (Zr–As–Zr 134 to 138°) and 8 Pd. Through its 5 As, Zr2 shares edges with 6 Zr and 6 Pd, and corners with 4 Zr (Zr–As–Zr 138°) and 8 Pd. Through its 5 As, Zr3 shares edges with 4 Zr and 6 Pd, and corners with 4 Zr (Zr–As–Zr 134 to 135°) and 8 Pd. Through its 4 As, Pd1 shares edges with 4 Zr and 2 Pd, and corners with 6 Zr and 8 Pd (Pd–As–Pd 100 to 128°). Through its 4 As, Pd2 shares edges with 4 Zr and 2 Pd, and corners with 8 Zr and 8 Pd (Pd–As–Pd 102 to 129°). Through their 4 As, Pd3 and Pd4 each share edges with 5 Zr and 2 Pd, and corners with 5 Zr and 8 Pd (Pd–As–Pd 99 to 129°).", "The formation energy is relative to ω-Zr (lower in r²SCAN than its usual form), fcc Pd (ferromagnetic in r²SCAN, unlike the real metal; the moments lower that metal by about 10 meV per Pd atom) and black As (not its usual form).", "The relaxed crystal is itself among the listed phases, one from OQMD.", "No lower state came from starting with parallel spins.", "It has no gap, as the valence and conduction bands overlap, by at least 0.37 eV."]}, "run_times": {"relaxation_and_ground_state": ["The learned potential PET-MAD, first guess at the structure, which DFT may not use (11 atoms): 11 s on 4 vCPUs (AMD EPYC).", "r²SCAN single point, 2 runs (11 atoms): 20 s (168 k-points, light settings) and 22 s (48 k-points, spin-polarised) on 4 vCPUs (AMD EPYC).", "r²SCAN single point, 3 runs (11 atoms): from 12 s to 24 s (both of those: 168 k-points, spin-polarised, light settings) on 16 vCPUs (AMD EPYC), summing to 58 s.", "r²SCAN relaxation (11 atoms, 192 k-points, 7 steps): 21 s on 16 vCPUs (AMD EPYC).", "r²SCAN single point with band energies, 3 runs (11 atoms, 216 k-points): from 14 s (bands at 25 k-points) to 68 s (bands at 1,038 k-points) on 16 vCPUs (AMD EPYC), summing to 1.9 min.", "r²SCAN single point with band energies (11 atoms, 216 k-points, bands at 20 k-points): 36 s on 4 vCPUs (AMD EPYC).", "Together these used 57 vCPU-minutes."]}}